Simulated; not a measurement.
{"property": "capture of carriers at a defect's level", "host": "monoclinic HfO₂", "formula": "HfO2", "space_group": "P2_1/c", "defect": "Ta on a site of Hf next to an interstitial N", "symbol": "Ta_Hf–N_i", "level": "(-2/-3)", "method": "Every value is calculated by DFT, and not measured, in our plane-wave PAW DFT code. Each is under its method's name: the screened hybrid HSE06; DD-r²SCAN, which is r²SCAN with a share of 1/ε∞ = 0.22 of unscreened exact exchange; the middle-range hybrid HISS; or plain r²SCAN, whose gap is too narrow. The cell has 144 sites, on r²SCAN's lattice, with one mean-value k-point and smooth cutoffs centred on 510 eV (HSE06 and HISS) and 540 eV (DD-r²SCAN and r²SCAN). Each charge's start came from a search of many sites, shapes and spins in r²SCAN and HSE06, on an earlier build. HSE06 relaxed those starts. To find two states that a downhill path joins, one charge's structure is then given the other charge and relaxed. Each method relaxed both states at those spins, and followed each along the line through the minima, with closed shells kept unpolarised. Lower electronic states were searched for at both minima's structures, and not at the other points. The points take a looser SCF tolerance than the default, which moved a test's energy by under 0.2 meV. Where the carrier leaves its orbital on the defect, the difference of the two curves is extended as a straight line. Levels have Kumagai and Oba's correction (Phys. Rev. B 89, 195205), and count from that method's own band edges. The ions beyond the cell are added, as a second vibration that a point charge displaces, to the relaxation energies, Huang–Rhys factors, light, barriers and cross-sections. Cross-sections follow Alkauskas, Yan and Van de Walle (Phys. Rev. B 90, 075202), on each method's anharmonic curves. All take HSE06's electron–phonon coupling with the bands within 26 meV of the edge, uncorrected for the cell's charge, and a point charge's Sommerfeld factor at HSE06's harmonic mean mass. That analysis is by our own code. There is no spin–orbit coupling, dispersion term, vibrational entropy or narrowing of the gap by vibrations.", "lab_check": {"result": "This kind missed most of the marks that were set before it was compared with measurements. Only its levels passed. The figures are HSE06's, mostly for Si, Ge and GaN, and no gate oxide or silicon nitride was checked.", "levels": "Passed in HSE06 and DD-r²SCAN, and missed in the other two. 55 of 57 were found, and missed by 0.13 eV on average (10% of the gap), and by up to 0.67. DD-r²SCAN's missed by 0.13, HISS's by 0.18 and r²SCAN's by 0.28. Differences within a host missed by 0.14 eV, which is 90% of their mean size, though those over 0.2 eV had the right sign in 93% of pairs. The only three in oxides (Ga₂O₃ and ZnO) were all about 0.4 eV too shallow (34 to 71% of their depth). HSE06's gaps of GaN and AlN are 8% too narrow, and the other hybrids' 5 to 16% too wide. Oxides' gaps may be further off.", "relaxation_energies": "Missed. 20 were too large by 0.17 eV on average (53% of the measured mean), as an offset and not a factor, and the other hybrids' were larger still. In GaN about 0.07 eV of that comes from how the measured ones are defined. Changes within a host were good to 28%, and those over 0.1 eV had the right sign in 96% of pairs. Ten phonon energies were 37% too low, largely as they leave out the ions beyond the cell.", "light": "Missed. All 16 energies were too low, by 0.45 eV on average (17%; DD-r²SCAN's missed by 12% and HISS's by 11%) and by up to 1.3 in ZnO, though changes over 0.2 eV within a host all had the right sign. Ten widths in GaN were within 11% on average, but their order was unreliable.", "cross_sections": "Missed badly. 30 of 44 got a value. The 16 that release under three times their relaxation energy were off by a median factor of 10, and by up to 10⁵. The other 14 were off by a median factor of about 6,000, and by up to 10¹⁰ or more, nearly all too low, as were all 7 at attractive centres.", "barriers": "Missed. The cross-sections' own had a value for only 11, which missed by 0.02 eV on average, or as much as their size. Of the 16 classical barriers on the curves, 8 were under 0.1 eV, and the rest were 0.12 to 2.3 eV. So a high barrier or a small cross-section here doesn't show that the real capture is slow."}, "known_error": "A random sample, of 69 levels of 25 defects, was repeated in HSE06 in a cell about twice as large, at one k-point. In gaps over 2 eV the levels moved by 0.3% of the gap on average, the relaxation energies by 1.5% of their mean and the barriers by 5% of theirs. In narrower gaps those were 1.3%, 7% and 27%, the last mostly in a few cases. Cross-sections typically moved under twofold, but at worst by over 10⁵ (in Ge). By the later, fuller set of those repeats, about one in nine distances between the minima, and one in seven Huang–Rhys factors, moved by 10% or more. Searching 26 crossings in all coordinates changed their barriers by about 20% of their mean, and lowered 5 by over 0.1 eV. In a small cell, VASP's HSE06 repeated 172 sums of the two relaxation energies to 0.3% of their mean in the wider gaps, and to 0.5% in the narrower. In one more it ended in another electronic state, and was 55% higher. A barrier that rests on an extended curve is rough. Searching 61 defects again, with three times the random moves, found a lower state at 7 of their 183 stable charges (4%).", "definitions": "Q is the mass-weighted distance along the straight line from the higher charge's minimum (x = 0) to the lower's (x = 1). A charge's relaxation energy is its energy at the other's structure above its own minimum. Its phonon energy is from the cell's curvature along Q about that minimum, and its Huang–Rhys factor counts the phonons in its relaxation. A barrier on the curves is the least classical energy at which the two states meet, with the carrier at its band's edge. Tunnelling or a crossing off the line can make a real activation energy far lower, and a repulsive centre's field adds to it. Marcus's is (released − λ)²/4λ, for the mean relaxation energy λ, where the two are within twofold. A capture is inverted if it releases more than the final charge's relaxation energy. Light's energies are vertical ones, between the level and that band's edge. They're given where they lie in the gap and both charges keep the carrier on the defect, and don't show that it glows. A width is at half height, for a Gaussian. It takes one vibration along the line for all those in the cell, and so is narrower than they would give wherever soft and stiff ones both take part. A cross-section is for direct capture by many phonons alone, into one final structure, and is the coefficient over √(3kT/m), with the density-of-states mass. It leaves out capture through excited or hydrogen-like states, other vibrations, Auger capture and light, so a real one can be far larger. The carrier is taken to be in its band, though many oxides trap holes by themselves. A host's atom between the sites, with an empty site beside it, has sometimes just swung aside by about 1 Å, with its bonds whole. A small v is a vacancy.", "notes_with_values_in_HSE06_unless_they_name_another_method": ["In this host HSE06 traps a hole with no defect, about 0.11 eV from its band's edge. So a defect binds one only by as much as its level is deeper than that.", "Some of these results are doubtful; see the notes after them."], "band_gap_eV": {"HSE06": 5.72, "DD-r²SCAN": 6.58, "HISS": 6.58, "r²SCAN": 4.59}, "level_above_valence_band_eV": {"HSE06": 5.42, "DD-r²SCAN": 5.83, "HISS": 5.98, "r²SCAN": 4.66}, "distance_between_the_minima_u½Å": {"HSE06": 4.01, "DD-r²SCAN": 4.17, "HISS": 4.06, "r²SCAN": 3.93}, "longest_move_of_an_atom_Å": {"HSE06": 0.2, "DD-r²SCAN": 0.21, "HISS": 0.2, "r²SCAN": 0.2}, "part_of_each_relaxation_energy_from_ions_beyond_the_cell_eV": 0.28, "states": [{"charge": -2, "net_spin_μB": 0, "structure_in_HSE06": "One O lies between the sites, with 1 Ta at 2.02 Å, 2 Hf at 2.12 to 2.26 Å, 4 O at 2.35 to 2.57 Å and 1 N at 2.39 Å. One N lies between the sites, with 1 Ta at 1.92 Å, 3 Hf at 2.20 to 2.42 Å and 6 O at 2.39 to 2.75 Å. One Ta lies 0.31 Å from a 7-fold site of Hf, with 1 N at 1.92 Å and 7 O at 1.99 to 2.58 Å. A 3-fold site of O is empty, 1.34 Å from the O, 1.10 Å from the N and 1.77 Å from the Ta.", "relaxation_energy_eV": {"HSE06": 0.94, "DD-r²SCAN": 1.0, "HISS": 1.03, "r²SCAN": 0.85}, "phonon_energy_meV": {"HSE06": 20, "DD-r²SCAN": 20, "HISS": 21, "r²SCAN": 19}, "Huang_Rhys_factor": {"HSE06": 37.0, "DD-r²SCAN": 39.0, "HISS": 39.0, "r²SCAN": 34.0}}, {"charge": -3, "net_spin_μB": 1, "structure_in_HSE06": "One O lies between the sites, with 1 Ta at 2.06 Å, 2 Hf at 2.06 to 2.24 Å, 4 O at 2.39 to 2.57 Å and 1 N at 2.46 Å. One N lies between the sites, with 1 Ta at 2.08 Å, 3 Hf at 2.14 to 2.20 Å and 6 O at 2.46 to 2.74 Å. One Ta lies on a 7-fold site of Hf, with 7 O at 2.05 to 2.38 Å and 1 N at 2.08 Å. A 3-fold site of O is empty, 1.38 Å from the O, 1.13 Å from the N and 1.90 Å from the Ta.", "relaxation_is_a_rough_one_from_an_extended_curve_in": "r²SCAN", "relaxation_energy_eV": {"HSE06": 0.95, "DD-r²SCAN": 1.04, "HISS": 1.1, "r²SCAN": 0.83}, "phonon_energy_meV": {"HSE06": 20, "DD-r²SCAN": 20, "HISS": 21, "r²SCAN": 19}, "Huang_Rhys_factor": {"HSE06": 37.0, "DD-r²SCAN": 42.0, "HISS": 43.0, "r²SCAN": 33.0}}], "electron_capture": {"reaction": "Ta_Hf–N_i(-2) + e⁻ → Ta_Hf–N_i(-3)", "centre": "repulsive", "energy_released_eV": {"HSE06": 0.3, "DD-r²SCAN": 0.75, "HISS": 0.6, "r²SCAN": -0.07}, "barrier_on_the_curves_eV": {"DD-r²SCAN": 0.02, "HISS": 0.06}, "Marcus's_barrier_eV": {"HSE06": 0.11, "DD-r²SCAN": 0.02, "HISS": 0.05, "r²SCAN": 0.25}, "absorbed_light_that_frees_the_carrier_eV": {"HSE06": 1.24, "DD-r²SCAN": 1.75, "HISS": 1.63, "r²SCAN": 0.78}, "doubts_on_the_cross_section": "With the coupling at Ta_Hf–N_i(-2) instead, HSE06 gives 3.1e-19 cm².", "direct_multiphonon_cross_section_at_300_K_cm²": {"HSE06": 7.9e-21, "DD-r²SCAN": 4.1e-19, "HISS": 9.1e-20, "r²SCAN": 2.4e-23}, "its_range_among_the_hybrids_in_decades": 1.7, "in_HSE06": {"coupling_eV_per_u½Å": 0.011, "coupling_taken_at": "Ta_Hf–N_i(-3)", "Sommerfeld_factor_at_300_K": 0.00016, "coefficient_at_300_K_cm³_per_s": 7.4e-14, "cross_section_cm²": {"150 K": 5.8e-23, "450 K": 7.1e-20}, "its_activation_energy_near_300_K_eV": 0.16}}, "hole_capture": {"reaction": "Ta_Hf–N_i(-3) + h⁺ → Ta_Hf–N_i(-2)", "centre": "attractive", "energy_released_eV": {"HSE06": 5.42, "DD-r²SCAN": 5.83, "HISS": 5.98, "r²SCAN": 4.66}, "barrier_on_the_curves_eV": {"HSE06": "over 2.5", "DD-r²SCAN": "over 2.5", "HISS": "over 2.5", "r²SCAN": "over 2.5"}, "Marcus's_barrier_eV": {"HSE06": "over 2.5", "DD-r²SCAN": "over 2.5", "HISS": "over 2.5", "r²SCAN": "over 2.5"}, "emitted_light_eV": {"HSE06": 4.48, "DD-r²SCAN": 4.83, "HISS": 4.95, "r²SCAN": 3.8}, "its_width_at_0_K_eV": {"HSE06": 0.44, "DD-r²SCAN": 0.44, "HISS": 0.45, "r²SCAN": 0.43}, "doubts_on_the_cross_section": "In HSE06 the capture releases over three times its relaxation energy, where one vibration gives far too little, and other routes usually take over. The coupling along the line is very weak, as it is where symmetry forbids it, so other vibrations, or a band just past the edge, may carry the capture. An attractive centre often captures much faster through its hydrogen-like states.", "direct_multiphonon_cross_section_at_300_K_cm²": {"HSE06": "under 1e-24", "DD-r²SCAN": "under 1e-24", "HISS": "under 1e-24", "r²SCAN": "under 1e-24"}, "in_HSE06": {"coupling_eV_per_u½Å": 0.0023, "coupling_taken_at": "Ta_Hf–N_i(-2)", "Sommerfeld_factor_at_300_K": 45.0}}, "agreement_between_methods": {"the_level_lies": {"in the gap's upper half": "HSE06, DD-r²SCAN and HISS", "outside the gap": "r²SCAN"}, "the_lower_barrier_on_the_curves_is": {"the electron's": "HSE06, DD-r²SCAN, HISS and r²SCAN"}, "the_electron's_capture_is": {"not inverted": "HSE06, DD-r²SCAN, HISS and r²SCAN"}, "the_hole's_capture_is": {"inverted": "HSE06, DD-r²SCAN, HISS and r²SCAN"}, "range_of_λ_among_the_hybrids_as_percent_of_its_mean": 12}, "atoms_in_HSE06": {"orbital_that_takes_the_carrier": "By Löwdin's projections at x = 0.5 and one k-point, which can make like atoms differ, it has 64% on Ta1 (mostly d), and 2% on the half of the atoms that is furthest from the defect.", "bonds_and_near_distances_that_change_most_Å_from_-2_to_-3": ["Hf4–O12 2.384 → 2.704", "Hf4–N1 2.422 → 2.198", "O9–Ta1 2.577 → 2.379", "N1–Ta1 1.916 → 2.084", "Hf1–O11 2.451 → 2.605", "Hf1–O10 2.484 → 2.581"], "columns": "atom | place at x = 0, in Å from the defect's middle | move to x = 1, in Å | moments at x = 0 and 1, in μB | Bader charges likewise", "nearest_atoms": ["O1 | -0.24 -0.95 0.84 | 0.00 0.02 0.04 | 0.00 0.03 | -1.31 -1.32", "N1 | 0.65 0.40 -0.92 | -0.04 0.01 -0.09 | 0.00 0.02 | -1.61 -1.70", "Ta1 | -0.66 0.96 0.37 | -0.10 0.05 0.08 | 0.00 0.68 | 2.93 2.59", "Hf1 | 1.68 -1.31 0.01 | -0.07 0.07 0.01 | 0.00 0.02 | 2.72 2.69", "O2 | 0.72 2.32 0.81 | 0.02 0.03 0.02 | 0.00 0.03 | -1.32 -1.34", "O3 | -0.28 0.76 2.44 | -0.05 0.02 0.10 | 0.00 0.01 | -1.32 -1.34", "Hf2 | -0.49 -0.98 -2.25 | 0.00 0.02 0.01 | 0.00 0.02 | 2.71 2.68", "O4 | -1.55 2.51 -0.94 | 0.01 0.07 -0.07 | 0.00 0.02 | -1.40 -1.40", "Hf3 | -1.24 -1.02 2.87 | 0.00 -0.01 0.02 | 0.00 0.01 | 2.77 2.76", "O5 | -2.50 0.06 1.34 | -0.03 -0.03 0.04 | 0.00 0.01 | -1.39 -1.39", "O6 | -2.01 0.03 -1.20 | -0.04 0.00 -0.01 | 0.00 0.01 | -1.40 -1.40", "Hf4 | 2.19 1.38 -2.51 | -0.14 -0.10 0.09 | 0.00 0.01 | 2.76 2.71", "O7 | 0.81 0.13 -3.32 | 0.03 -0.14 -0.10 | 0.00 0.01 | -1.33 -1.34", "O8 | 1.13 -2.15 -1.82 | 0.00 -0.01 0.02 | 0.00 0.00 | -1.36 -1.36", "O9 | -2.04 2.73 1.63 | 0.05 -0.04 -0.03 | 0.00 0.01 | -1.38 -1.39", "Hf5 | 1.98 3.72 -0.01 | 0.00 -0.01 0.00 | 0.00 0.02 | 2.76 2.75", "O10 | 3.11 -2.51 1.66 | 0.03 -0.01 0.01 | 0.00 0.00 | -1.41 -1.41", "O11 | 3.51 -2.59 -1.00 | 0.05 -0.02 -0.03 | 0.00 0.00 | -1.41 -1.41", "O12 | 3.92 2.62 -3.57 | 0.09 0.05 -0.07 | 0.00 0.00 | -1.41 -1.41"]}, "curves_in_HSE06": {"columns": "x | Q in u½Å | the cell's energy in eV above its own minimum, of Ta_Hf–N_i(-2) | of Ta_Hf–N_i(-3). Brackets mark a point that the curve leaves out, as one charge's electrons are changing their state there or before it, and a dash one that wasn't obtained.", "points": ["-1.52 | -6.12 | 2.659 | –", "-1.19 | -4.79 | 1.449 | –", "-0.84 | -3.37 | 0.642 | –", "-0.45 | -1.81 | 0.165 | (0.893)", "0.00 | 0.00 | 0.000 | 0.662", "0.25 | 1.00 | 0.045 | 0.387", "0.50 | 2.01 | 0.171 | 0.176", "0.75 | 3.01 | 0.375 | 0.045", "1.00 | 4.01 | 0.654 | 0.000", "1.44 | 5.79 | 1.349 | 0.154", "1.87 | 7.49 | 2.288 | 0.626", "2.26 | 9.08 | 3.485 | 1.433", "2.65 | 10.63 | 5.026 | 2.640"]}, "host_crystal": {"primitive_cell_Å": ["5.1136 0.0000 -0.0068", "0.0000 5.1816 0.0000", "-0.8647 0.0000 5.2237"], "supercell_matrix": [[-1, 2, -1], [1, 2, 1], [2, -1, -1]], "nearest_image_Å": 12.4, "means_over_directions_in_r²SCAN": {"optical_permittivity": 4.55, "static_permittivity": 17.6, "mean_longitudinal_optical_phonon_meV": 83}, "masses_of_one_band_and_valley_in_HSE06": {"electron": {"density_of_states": 1.6, "harmonic_mean": 1.3}, "hole": {"density_of_states": 3.1, "harmonic_mean": 2.7}}}, "notes_on_the_results": {"notes_with_values_in_HSE06_unless_they_name_another_method": ["The search for starts, in HSE06 or r²SCAN, met a state well under its own lowest Ta_Hf–N_i(-2), at this charge or another, in which the host had rearranged further or another defect had formed. That state wasn't taken as a start.", "This Ta_Hf–N_i(-3) lies 0.11 eV above the lowest that was found at that charge, and so is metastable. The level between the two charges' lowest states is at 5.32 eV from the valence band's edge.", "In r²SCAN the level lies outside the gap, so one of the two charges would give up its carrier to a band."]}, "run_times": ["HSE06 relaxation and search for lower electronic states in our DFT code, 4 runs (145 atoms): 40 to 45 s each on one H100.", "HSE06 in our DFT code: both charges' relaxations, the points of both curves, and the searches for lower electronic states (145 atoms): 224 s on one H100.", "HSE06 relaxation of the perfect supercell, and band edges in the primitive cell, in our DFT code (144 atoms): 19 s on one H200.", "HSE06 electron–phonon couplings with the band edges in our DFT code (145 atoms): 163 s on one H100.", "DD-r²SCAN in our DFT code: both charges' relaxations, the points of both curves, and the searches for lower electronic states (145 atoms): 275 s on one H100.", "DD-r²SCAN relaxation of the perfect supercell, and band edges in the primitive cell, in our DFT code (144 atoms): 17 s on one H200.", "HISS in our DFT code: both charges' relaxations, the points of both curves, and the searches for lower electronic states (145 atoms): 282 s on one H100.", "HISS relaxation of the perfect supercell, and band edges in the primitive cell, in our DFT code (144 atoms): 49 s on one H200.", "r²SCAN in our DFT code: both charges' relaxations, the points of both curves, and the searches for lower electronic states (145 atoms): 1,238 s on 32 vCPUs (AMD EPYC 9755).", "r²SCAN relaxation of the perfect supercell, and band edges in the primitive cell, in our DFT code (144 atoms): 20 s on 32 vCPUs (AMD EPYC)."]}